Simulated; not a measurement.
{"property": "formation energy and charge levels of a defect in a 2D semiconductor or insulator", "host": "monolayer MoTe₂ (2H)", "formula": "MoTe2", "defect": "Ti on a site of Mo beside O on a site of Te", "symbol": "Ti_Mo–O_Te", "series": ["Atoms on a site of Mo, beside O on a site of Te, in monolayer MoTe₂, with what is put in changing", "Monolayers with Ti on the site of a cation beside O on the site of an anion, with the host changing"], "method": "Plane-wave PAW DFT in our DFT code, on a free-standing monolayer that repeats only in its plane, with no symmetry and no vibrations. r²SCAN+rVV10 made 66 rough relaxations in a cell of 36 sites at one k-point, from different sites, remade bonds, random moves and net spins, and from the lowest neutral shapes among 120 relaxations in a learned potential. The search had no starts from the learned potential PET-MAD. In 3,051 other cases its starts gave a neutral form over 0.1 eV (4% of a typical gap) below the other first starts' in 1.0%, and such a form of another defect in 2.4%. That test covered only neutral states. r²SCAN+rVV10 relaxed the lowest few at each charge in the main cell of 108 sites at Γ, and HSE06, which has no dispersion here, relaxed the lowest few of those, and each charge's shape at the next. r²SCAN+rVV10 also tried HSE06's lowest. rev-vdW-DF2 relaxed only r²SCAN+rVV10's lowest, or failing that HSE06's. Each of these three functionals has its own lattice, which is held. Forces were brought under 0.025 eV/Å. The charges from −2 to +2 were tried. The screened hybrid is a single point on HSE06's structure. It is r²SCAN with a share of exact exchange that follows the sheet's calculated screening, from 5% at short range to 100% at long range. Spin–orbit coupling is only in the values that name it, which are single points with any moment along the normal. Each listed charge's lowest state in the main cell was tested by our DFT code's search for lower electronic states. A charged cell is corrected to a lone defect by our own form of the dielectric-slab correction (after Komsa and others, Phys. Rev. X 4, 031044), with r²SCAN+rVV10's static polarisabilities and the far atoms' potentials.", "lab_check_and_known_error": "This kind missed its lab check for levels, sites and ionisation energies, and passed it for the type of doping. The levels were measured by tunnelling in Mo and W dichalcogenides on substrates, while these sheets are free, and are themselves uncertain by 0.1 to 0.35 eV. With spin–orbit shifts added, HSE06's one-electron levels missed 21 measured depths by 0.30 eV on average (14% of the gap, against a mark of 10%), mostly by being shallower, and ordered 87% of clearly different pairs rightly. Its charge transition levels missed 12 by 0.29 eV (15%), the screened hybrid's by 0.27 (14%), and both ordered only 55% rightly. HSE06 had the measured type of doping in 24 of 26 cases, and the site, shape or spin in 10 of 14, some of them measured on thicker crystals, and two hosts' ionisation energies missed by 3% on average. Before doubtful measurements were set aside those were 25 of 29, 10 of 15 and, for three hosts, 6%. No formation energy was checked against a measurement. In r²SCAN+rVV10, and mostly in Mo and W dichalcogenides, a cell about twice as large moved formation energies and levels by 0.02 eV on average (under 1% of the mean energy or gap), though a shallow carrier's can move by 0.2. In that functional VASP repeated 49 formation energies to 0.02 eV on average (0.7% of their mean size), and 99 levels to under 0.01 eV (0.3% of the gap). In 59 cases from across this kind, a search with three times the starts found an HSE06 state that was over 0.1 eV lower (4% of a typical gap) at 10 of 195 charges, by up to 0.85 eV, though at none in a Mo or W dichalcogenide.", "definitions": "A defect counts as named while its guests stay near their sites and no other atom leaves its own by most of a bond. Other defects of the same atoms, such as swaps, weren't searched in full. Charge transition levels are thermodynamic, between the lowest shapes and spins found at each charge, and include the weakly screened energy of charging a sheet in vacuum. Of the band gaps, only the screened hybrid's and G₀W₀'s have that energy too, so a level just beyond another method's edge (a negative depth) can be inside a free sheet's gap. The screened hybrid's depths can be a few tenths of an eV too large, as its gap is mostly wider than G₀W₀'s and lacks spin–orbit coupling. A substrate or a dielectric would narrow the gap, and make donors and acceptors shallower. A carrier spreads over the cell if its mean weight on the outer half of the atoms is over 60% of that on all. A charge that is only such a carrier isn't counted, and a method that doesn't hold a charge has no value for its levels. A defect that is positive at mid-gap acts as a donor, and one that is negative as an acceptor, while a neutral one may still be a deep trap. There two charges are given where a level lies within 0.1 eV, and a neutral defect's spread carrier counts as given up. The screening length is 2π times the in-plane polarisability. One-electron levels are Kohn–Sham eigenvalues above that method's valence band, aligned by the far atoms with no charge correction. They're among the ten bands on either side of the last filled one, less those that spread over the cell. Without spin or spin–orbit coupling each holds two electrons. HSE06's solid reservoirs have r²SCAN+rVV10's cells, which are scaled to its own minimum unless they hold layers, chains or molecules. In a limit that is rich in one of the host's elements, the monolayer sets the other's, and no further compound is considered. A method in which the monolayer is unstable against its elements has no such limits. Heights count from the bent sheet, and nearest atoms are in Å from the defect's middle, with z along the normal. Moments are Hirshfeld's. A small v is a vacancy.", "notes": ["Ti_Mo–O_Te(+1) is counted, in r²SCAN+rVV10 and the runs that start from it, with a net spin of 1 μB.", "Ti_Mo–O_Te(+1) has another spin within 0.05 eV in HSE06, so its spin is undecided.", "Ti_Mo–O_Te(0) is counted, in r²SCAN+rVV10 and the runs that start from it, with a net spin of 0 μB.", "Ti_Mo–O_Te(0) has another spin within 0.05 eV in HSE06, so its spin is undecided.", "In HSE06 the level to the charge +2 lies well inside the valence band, and isn't listed.", "In HSE06 the charge -2 is stable over less than 0.15 eV, which is within the method's error."], "host_values": {"lattice_constants_Å": {"HSE06": [3.512], "r²SCAN+rVV10": [3.54], "rev-vdW-DF2": [3.538]}, "bonds_in_HSE06_Å": {"Mo–Te": [2.7]}, "band_gap_eV": {"HSE06": 1.57, "screened hybrid": 1.9, "r²SCAN+rVV10": 1.17, "rev-vdW-DF2": 1.11, "r²SCAN+rVV10 with spin–orbit coupling": 1.04, "G₀W₀ from r²SCAN, on HSE06's structure": 1.67}, "valence_band_from_the_vacuum_eV": {"HSE06": -5.22, "screened hybrid": -5.4, "r²SCAN+rVV10": -5.08, "rev-vdW-DF2": -5.08, "r²SCAN+rVV10 with spin–orbit coupling": -4.95}, "static_screening_length_in_r²SCAN+rVV10_Å": 67.6, "carriers_trapped_by_the_perfect_sheet": {"about": "In the same cells and methods, the sheet with no defect was searched for a pair of holes or of electrons that traps itself, from joined atoms and broken bonds, and in HSE06 for a single carrier, from a few distortions. A positive depth means that they are lower trapped than in the band, and a negative one that the state is metastable. No barrier to trapping was calculated, and none of this was checked against a measurement.", "states": [{"carriers": "an electron", "structure_in_HSE06": "No bond is made or broken. The largest moment is 0.78 μB, on Mo.", "transition": "(0/-1)", "below_the_conduction_band_eV": {"HSE06": -0.06, "screened hybrid": 0.02}}, {"carriers": "two electrons", "structure_in_HSE06": "No bond is made or broken. The largest moment is 0.80 μB, on Mo.", "transition": "(0/-2)", "below_the_conduction_band_eV": {"HSE06": -0.33, "screened hybrid": -0.24}}]}, "formation_energy_eV_per_formula_unit": {"HSE06": -1.0, "r²SCAN+rVV10": -0.66, "rev-vdW-DF2": -0.53}}, "formation_energy_when_neutral_eV": {"caution": "Some of these results are doubtful; see the notes after them.", "from hcp Ti, O₂ gas, bcc Mo and solid Te (P3_121)": {"HSE06": -2.52, "r²SCAN+rVV10": -2.98, "rev-vdW-DF2": -2.88}, "on the two limits": "They are lower bounds, since a guest's own compounds with the host's elements may form first, which can raise them by several eV.", "Mo-rich, with Ti from hcp Ti and O from O₂ gas": {"HSE06": -3.02, "r²SCAN+rVV10": -3.31, "rev-vdW-DF2": -3.15}, "Te-rich, with Ti from hcp Ti and O from O₂ gas": {"HSE06": -3.52, "r²SCAN+rVV10": -3.64, "rev-vdW-DF2": -3.41}, "notes_on_the_results": {"caution": ["At the charge 0, r²SCAN+rVV10 has another shape or spin than HSE06, and rev-vdW-DF2 starts from that."]}}, "energy_to_part_it_into_its_two_neutral_defects_eV": {"HSE06": 0.54, "r²SCAN+rVV10": 0.49, "rev-vdW-DF2": 0.49}, "charge_with_the_Fermi_level_at_mid_gap": {"HSE06": "-1", "screened hybrid": "-1", "r²SCAN+rVV10": "-1", "rev-vdW-DF2": "-1"}, "charges_stable_within_the_gap": {"HSE06": [0, -1, -2], "screened hybrid": [1, 0, -1, -2]}, "charge_transition_levels": [{"transition": "(+1/0)", "from_the_vacuum_eV": {"HSE06": -5.25, "screened hybrid": -5.25, "r²SCAN+rVV10": -5.26, "r²SCAN+rVV10 with spin–orbit coupling": -5.22}, "above_the_valence_band_eV": {"HSE06": -0.03, "screened hybrid": 0.15, "r²SCAN+rVV10": -0.18, "r²SCAN+rVV10 with spin–orbit coupling": -0.27}, "below_the_conduction_band_eV": {"HSE06": 1.6, "screened hybrid": 1.75, "r²SCAN+rVV10": 1.36, "r²SCAN+rVV10 with spin–orbit coupling": 1.31}, "notes_on_the_results": {"caution": ["At the charge +1, r²SCAN+rVV10 has another shape or spin than HSE06, and rev-vdW-DF2 starts from that. At the charge 0, r²SCAN+rVV10 has another shape or spin than HSE06, and rev-vdW-DF2 starts from that."]}}, {"transition": "(0/-1)", "caution": "Some of these results are doubtful; see the notes after them.", "from_the_vacuum_eV": {"HSE06": -4.59, "screened hybrid": -4.59, "r²SCAN+rVV10": -4.63, "rev-vdW-DF2": -4.65, "r²SCAN+rVV10 with spin–orbit coupling": -4.59}, "above_the_valence_band_eV": {"HSE06": 0.62, "screened hybrid": 0.81, "r²SCAN+rVV10": 0.45, "rev-vdW-DF2": 0.43, "r²SCAN+rVV10 with spin–orbit coupling": 0.35}, "below_the_conduction_band_eV": {"HSE06": 0.95, "screened hybrid": 1.1, "r²SCAN+rVV10": 0.72, "rev-vdW-DF2": 0.67, "r²SCAN+rVV10 with spin–orbit coupling": 0.69}, "notes_on_the_results": {"caution": ["At the charge 0, r²SCAN+rVV10 has another shape or spin than HSE06, and rev-vdW-DF2 starts from that."]}}, {"transition": "(-1/-2)", "from_the_vacuum_eV": {"HSE06": -3.77, "screened hybrid": -3.77, "r²SCAN+rVV10": -3.81, "rev-vdW-DF2": -3.91, "r²SCAN+rVV10 with spin–orbit coupling": -3.79}, "above_the_valence_band_eV": {"HSE06": 1.45, "screened hybrid": 1.63, "r²SCAN+rVV10": 1.26, "rev-vdW-DF2": 1.17, "r²SCAN+rVV10 with spin–orbit coupling": 1.15}, "below_the_conduction_band_eV": {"HSE06": 0.12, "screened hybrid": 0.28, "r²SCAN+rVV10": -0.09, "rev-vdW-DF2": -0.07, "r²SCAN+rVV10 with spin–orbit coupling": -0.11}, "notes_on_the_results": {"caution": ["In HSE06 the perfect sheet's own level for trapped electrons is deeper than this one or within 0.2 eV of it, so in this step the defect holds them little better, if at all."]}}], "agreement_of_the_methods": "HSE06, r²SCAN+rVV10 and rev-vdW-DF2 agree on the sign of the formation energy from the elements, and span 0.46 eV, or 15% of the largest. HSE06, screened hybrid, r²SCAN+rVV10 and rev-vdW-DF2 agree on its charge at mid-gap. From the vacuum, the 3 functionals' (+1/0) levels span 0.01 eV, or 1% of HSE06's gap. From the vacuum, the 4 functionals' (0/-1) levels span 0.06 eV, or 4% of HSE06's gap. From the vacuum, the 4 functionals' (-1/-2) levels span 0.14 eV, or 9% of HSE06's gap.", "states": [{"charge": 1, "method": "HSE06", "net_spin_μB": 3, "structure": "One Ti lies 0.05 Å along the normal and 0.32 Å sideways from a site of Mo, with 1 O at 1.90 Å, 5 Te at 2.78 (×2) and 2.81 (×3) Å and 4 Mo at 3.19 (×2) and 3.61 (×2) Å. One O lies 0.97 Å inwards from a site of Te, with 1 Ti at 1.90 Å and 2 Mo at 2.09 Å. The two sites are 2.71 Å apart. The Ti and the O are 1.89 Å apart.", "largest_moments_μB": ["Mo 0.65", "Mo 0.64", "Mo 0.50", "Mo 0.50", "Mo 0.29", "Mo 0.29", "Ti 0.28"], "Bader_charges_e": ["Ti +1.62", "O -1.19"], "one_electron_levels_in_the_gap_eV": {"HSE06": ["1.11: up, empty, 76% on Mo, 24% on Te", "1.43: up, empty, 60% on Mo, 37% on Te", "0.50: down, empty, 60% on Mo, 28% on Te, 11% on Ti", "0.66: down, empty, 62% on Mo, 24% on Te, 11% on Ti", "0.89: down, empty, 61% on Mo, 29% on Te, 8% on Ti"], "r²SCAN+rVV10 with spin–orbit coupling": ["0.08: empty", "0.13: empty", "0.23: empty", "0.89: empty"]}, "charge_correction_eV": 0.62, "nearest_atoms": ["Ti 0.00 -0.87 -0.01", "O 0.00 0.87 0.73", "Mo -1.59 1.89 -0.17", "Mo 1.59 1.89 -0.17", "Te 1.74 -2.15 1.72", "Te -1.74 -2.15 1.72", "Te 1.76 -2.20 -1.76", "Te -1.76 -2.20 -1.76", "Te 0.00 0.92 -2.19", "Te 3.38 0.87 1.68", "Te -3.37 0.87 1.68", "Te -1.70 3.82 1.72", "Te 1.70 3.82 1.72", "Mo 1.81 -4.29 0.00", "Mo -1.81 -4.29 0.00", "Mo 3.59 -1.20 -0.04", "Mo -3.59 -1.20 -0.04", "Mo 0.00 4.88 -0.09"], "next_states_found": [{"higher_by_eV": {"HSE06": 0.0}, "net_spin_μB": 1, "structure": "One Ti lies 0.05 Å along the normal and 0.31 Å sideways from a site of Mo, with 1 O at 1.89 Å, 5 Te at 2.78 (×2), 2.81 (×2) and 2.83 Å and 4 Mo at 3.19 (×2) and 3.60 (×2) Å. One O lies 0.98 Å inwards from a site of Te, with 1 Ti at 1.89 Å and 2 Mo at 2.09 Å. The two sites are 2.71 Å apart. The Ti and the O are 1.89 Å apart. Its moments are opposed (a broken-symmetry state), so this isn't a true gap between multiplets."}]}, {"charge": 0, "method": "HSE06", "net_spin_μB": 2, "structure": "One Ti lies 0.33 Å sideways from a site of Mo, with 1 O at 1.90 Å, 5 Te at 2.76, 2.79 (×2) and 2.81 (×2) Å and 4 Mo at 3.09, 3.19, 3.48 and 3.66 Å. One O lies 0.96 Å inwards from a site of Te, with 1 Ti at 1.90 Å and 2 Mo at 2.06 and 2.09 Å. The two sites are 2.71 Å apart. The Ti and the O are 1.89 Å apart.", "largest_moments_μB": ["Mo 0.67", "Mo 0.59", "Mo 0.45", "Mo 0.29", "Ti 0.14", "Mo -0.10", "Mo -0.10"], "Bader_charges_e": ["Ti +1.61", "O -1.19"], "one_electron_levels_in_the_gap_eV": {"HSE06": ["1.25: up, empty, 74% on Mo, 24% on Te", "0.70: down, empty, 61% on Mo, 27% on Te, 11% on Ti", "0.94: down, empty, 61% on Mo, 29% on Te, 8% on Ti"], "r²SCAN+rVV10 with spin–orbit coupling": ["0.20: empty", "0.36: empty"]}, "nearest_atoms": ["Ti 0.04 -0.86 -0.04", "O -0.04 0.86 0.74", "Mo -1.59 1.88 -0.17", "Mo 1.60 1.80 -0.16", "Te -1.75 -2.14 1.72", "Te 1.72 -2.15 1.72", "Te -1.77 -2.20 -1.75", "Te 1.73 -2.20 -1.80", "Te 0.00 0.90 -2.20", "Te -3.39 0.87 1.68", "Te 3.36 0.88 1.72", "Te 1.69 3.79 1.69", "Te -1.71 3.82 1.72", "Mo 3.50 -1.13 -0.05", "Mo 1.79 -4.27 -0.01", "Mo -3.61 -1.20 -0.03", "Mo -1.83 -4.29 0.00", "Mo -0.03 4.89 -0.09"], "next_states_found": [{"higher_by_eV": {"HSE06": 0.0}, "net_spin_μB": 0, "structure": "One Ti lies 0.32 Å sideways from a site of Mo, with 1 O at 1.90 Å, 5 Te at 2.76, 2.79 (×2) and 2.81 (×2) Å and 4 Mo at 3.09, 3.19, 3.49 and 3.66 Å. One O lies 0.96 Å inwards from a site of Te, with 1 Ti at 1.90 Å and 2 Mo at 2.06 and 2.09 Å. The two sites are 2.71 Å apart. The Ti and the O are 1.91 Å apart. Its moments are opposed (a broken-symmetry state), so this isn't a true gap between multiplets."}]}, {"charge": -1, "method": "HSE06", "net_spin_μB": 1, "structure": "One Ti lies 0.33 Å sideways from a site of Mo, with 1 O at 1.90 Å, 5 Te at 2.75 and 2.79 (×4) Å and 4 Mo at 3.10 (×2) and 3.56 (×2) Å. One O lies 0.94 Å inwards from a site of Te, with 1 Ti at 1.90 Å and 2 Mo at 2.07 Å. The two sites are 2.71 Å apart. The Ti and the O are 1.91 Å apart.", "largest_moments_μB": ["Mo 0.54", "Mo 0.54", "Mo -0.10", "Mo -0.10", "Mo 0.08", "Mo -0.07", "Mo -0.07"], "Bader_charges_e": ["Ti +1.60", "O -1.19"], "one_electron_levels_in_the_gap_eV": {"HSE06": ["0.03: up, filled, 64% on Mo, 31% on Te", "0.07: up, filled, 61% on Mo, 26% on Te, 9% on Ti", "1.38: up, empty, 74% on Mo, 23% on Te", "0.09 (×2): down, filled, 66% on Mo, 24% on Te, 7% on Ti", "1.02: down, empty, 62% on Mo, 30% on Te, 7% on Ti"], "r²SCAN+rVV10 with spin–orbit coupling": ["0.01: filled", "0.07 (×2): filled", "0.49: empty"]}, "charge_correction_eV": 0.67, "nearest_atoms": ["Ti 0.00 -0.86 -0.08", "O 0.00 0.86 0.75", "Mo 1.60 1.79 -0.17", "Mo -1.60 1.80 -0.17", "Te 1.72 -2.14 1.70", "Te -1.72 -2.14 1.70", "Te 1.76 -2.20 -1.79", "Te -1.76 -2.20 -1.79", "Te 0.00 0.87 -2.22", "Te 3.37 0.87 1.70", "Te -3.37 0.87 1.70", "Te 1.70 3.78 1.69", "Te -1.70 3.78 1.69", "Mo -3.54 -1.15 -0.06", "Mo 3.54 -1.15 -0.06", "Mo -1.83 -4.27 -0.01", "Mo 1.83 -4.27 -0.01", "Mo 0.00 4.89 -0.08"]}, {"charge": -2, "method": "HSE06", "net_spin_μB": 0, "structure": "One Ti lies 0.31 Å sideways from a site of Mo, with 1 O at 1.94 Å, 5 Te at 2.77 (×3) and 2.78 (×2) Å and 4 Mo at 3.12 (×2) and 3.55 (×2) Å. One O lies 0.95 Å inwards from a site of Te, with 1 Ti at 1.94 Å and 2 Mo at 2.05 Å. The two sites are 2.70 Å apart. Of the host's atoms, these have drawn together: Mo–Mo from 3.51 to 3.16 Å. The Ti and the O are 1.94 Å apart.", "Bader_charges_e": ["Ti +1.59", "O -1.19"], "one_electron_levels_in_the_gap_eV": {"HSE06": ["0.17 (×2): filled, 62% on Mo, 27% on Te, 8% on Ti", "0.37: filled, 61% on Mo, 30% on Te, 7% on Ti"], "r²SCAN+rVV10 with spin–orbit coupling": ["0.02 (×2): filled", "0.15 (×2): filled", "0.29 (×2): filled"]}, "charge_correction_eV": 2.64, "nearest_atoms": ["Ti 0.00 -0.87 -0.11", "O 0.00 0.87 0.74", "Mo -1.58 1.82 -0.17", "Mo 1.58 1.81 -0.17", "Te -1.70 -2.12 1.70", "Te 1.70 -2.12 1.69", "Te -1.73 -2.20 -1.81", "Te 1.73 -2.20 -1.81", "Te 0.00 0.90 -2.23", "Te 3.36 0.87 1.68", "Te -3.36 0.87 1.68", "Te -1.70 3.79 1.69", "Te 1.70 3.79 1.69", "Mo -3.54 -1.17 -0.07", "Mo 3.54 -1.17 -0.07", "Mo 1.75 -4.27 -0.02", "Mo -1.75 -4.27 -0.02", "Mo 0.00 4.90 -0.08"]}], "lowest_neutral_shapes_of_the_search": [{"method": "r²SCAN+rVV10, roughly, in the small cell", "above_the_lowest_eV": 0.0, "net_spin_μB": 0, "structure": "One Ti lies 0.32 Å sideways from a site of Mo, with 1 O at 1.93 Å, 5 Te at 2.77, 2.80 (×2) and 2.83 (×2) Å and 4 Mo at 3.13, 3.20, 3.55 and 3.64 Å. One O lies 0.94 Å inwards from a site of Te, with 1 Ti at 1.93 Å and 2 Mo at 2.06 and 2.09 Å. The two sites are 2.72 Å apart. The Ti and the O are 1.93 Å apart."}, {"method": "r²SCAN+rVV10, roughly, in the small cell", "above_the_lowest_eV": 1.9, "net_spin_μB": 0, "structure": "One Mo lies in the sheet's middle plane, in a hollow, with 2 Mo at 2.59 and 2.64 Å and 6 Te at 2.69 (×4) and 2.88 (×2) Å. One Ti lies 0.07 Å along the normal and 0.37 Å sideways from a site of Mo, with 1 O at 1.79 Å, 5 Te at 2.77, 2.81 (×2), 2.84 and 2.90 Å and 2 Mo at 3.08 and 3.50 Å. One O lies 0.92 Å inwards and 0.40 Å sideways from a site of Te, with 1 Ti at 1.79 Å and 1 Mo at 1.98 Å. A site of Mo is empty, and around it Te–Te is 3.62 (×2), 3.69, 3.75, 3.79 and 3.83 Å, against 3.54 and 3.59 Å in the perfect sheet. Of the host's atoms, these have drawn together: Mo–Mo from 3.54 to 3.18 Å. The Ti and the O are 1.79 Å apart."}], "run_times": ["r²SCAN+rVV10 single point in our DFT code (36 atoms): 14 s on 4 vCPUs (AMD EPYC).", "r²SCAN+rVV10 rough relaxations of the search, up to eight in turn, in our DFT code, 13 runs (36 atoms): 165 to 1,374 s each on 4 vCPUs (AMD EPYC 9755).", "relaxations with a learned potential, and not DFT (36 atoms): 5 s on one shared H100.", "r²SCAN+rVV10 single point in our DFT code, 6 runs (108 atoms): 46 to 279 s each on 16 vCPUs (AMD EPYC, AMD EPYC 9755, Intel Xeon 6975P-C).", "r²SCAN+rVV10 relaxation in our DFT code, 7 runs (108 atoms): 242 to 686 s each on 16 vCPUs (AMD EPYC 9755, Intel Xeon Platinum 8488C).", "HSE06 single point in our DFT code (108 atoms): 408 s on 16 vCPUs (AMD EPYC).", "HSE06 relaxation in our DFT code, 9 runs (108 atoms): 19 to 56 s each on one H100.", "HSE06 search for a lower electronic state in our DFT code, 5 runs (108 atoms): 82 to 294 s each on one H100.", "screened hybrid single point in our DFT code (108 atoms): 43 s on one H200.", "screened hybrid single point with a search for a lower electronic state in our DFT code, 5 runs (108 atoms): 73 to 243 s each on one H100.", "rev-vdW-DF2 single point in our DFT code (108 atoms): 52 s on 16 vCPUs (AMD EPYC).", "rev-vdW-DF2 relaxation with a search for a lower electronic state in our DFT code, 5 runs (108 atoms): 194 to 908 s each on 16 vCPUs (AMD EPYC 9755, Intel Xeon Platinum 8488C).", "r²SCAN+rVV10 search for a lower electronic state in our DFT code, 4 runs (108 atoms): 942 to 1,269 s each on 16 vCPUs (AMD EPYC 9755, Intel Xeon 6975P-C).", "r²SCAN+rVV10 spin–orbit single point in our DFT code (108 atoms): 17 s on one H100.", "r²SCAN+rVV10 spin–orbit single point with a search for a lower electronic state in our DFT code, 4 runs (108 atoms): 28 to 88 s each on one H100."]}